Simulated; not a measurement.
{"formula": "Co3Ge", "space_group": "Pm-3m", "property": "relaxed structure and formation energy", "method": {"name": "r²SCAN", "program": "dft", "known_error": "On magnetic metals in our tests, it missed measured formation enthalpies by 0.08 eV per atom and volumes by 2% on average. Its competing phases and elements may have used any of our builds. Put on one zero, their energies agreed within 0.13 meV per atom in nine of ten, but about one magnetic run in fifty ended in another state."}, "notes": ["A learned potential took the relaxation's first steps, and DFT finished it. No distortion of lower symmetry was looked for, except any that an order of spins or orbitals brings, so the crystal may be unstable against one.", "The hull is built from a list of measured and predicted phases of these elements, in the same method. Most of those were relaxed by a learned potential and then loosely by DFT, which in a few left the potential's cell as it was.", "In our tests the cohesive energies of 22 transition metals missed by 0.4 eV per atom on average, and a compound carries its elements' errors in proportion.", "The states at the Fermi level are averaged over about 0.1 eV.", "The formation energy is relative to ferromagnetic fcc Co (lower in r²SCAN than its usual form) and diamond Ge.", "r²SCAN puts the magnetic metals Cr, Fe and Co too low in energy beside many of their compounds, so one that has been made can seem unstable, most of all where that element is among its competing phases. In our tests, the formation energies of CoSb, Co₂P, Zr₂Co, HfCo₂, FeGe, FeSi and Cr₃Si lay about 0.1 to 0.2 eV per atom above measured ones, but those of Pt's alloys with Cr or Fe (CrPt₃, FePt, FePt₃ and Fe₃Pt) lay about as far below.", "r²SCAN can give a metal moments that are too large, or that the real one lacks, and can choose the wrong order."], "structure": {"cell": {"a": 3.594}, "sites": [["Co", "3c", 0, 0.5, 0.5], ["Ge", "1a", 0, 0, 0]], "relaxed_in": "r²SCAN", "before_relaxation": {"source": "a calculated one from the Open Quantum Materials Database", "space_group": "Pm-3m", "cell": {"a": 3.569}, "sites": [["Co", "3c", 0, 0.5, 0.5], ["Ge", "1a", 0, 0, 0]]}}, "values": {"formation_energy_eV_per_atom": 0.059, "energy_above_hull_meV_per_atom": 111, "cohesive_energy_eV_per_atom": 4.46, "band_gap_eV": 0.0, "states_at_fermi_level_per_eV_per_atom": 0.69, "unenhanced_sommerfeld_coefficient_mJ_per_K2_per_mol_of_atoms": 1.62, "density_g_per_cm3": 8.92, "volume_Å3_per_atom": 11.61, "magnetic_order": "ferromagnetic", "kind_of_order_is_decided_in_this_method": true, "net_moment_μB_per_formula_unit": 4.81, "dimensions_of_bonding": 3, "is_polar": false, "nearest_neighbours_Å": {"Co–Co": 2.54, "Co–Ge": 2.54}, "neighbours": {"Co": "8 Co at 2.54 Å and 4 Ge at 2.54 Å [cuboctahedron]", "Ge": "12 Co at 2.54 Å [cuboctahedron]"}, "shortest_distances_of_other_pairs_Å": {"Ge–Ge": 3.59}, "lowest_mixture_of_other_formulas": [{"formula": "CoGe", "space_group": "Pnma", "share_of_atoms": 0.5, "formation_energy_eV_per_atom": -0.104, "structure_is_by_analogy": true}, {"formula": "Co", "share_of_atoms": 0.5}], "energy_above_that_mixture_meV_per_atom": 111}, "notes_on_the_results": {"notes": ["Another structure of this formula, one built by analogy with a form of Fe₃Ge, in space group Fm-3m, lies 77 meV per atom below the crystal. That structure has a formation energy of −0.018 eV per atom and 11.4 Å³ per atom, and is listed with 4 atoms in its primitive cell. On its own mesh of k-points, that structure's gap is zero in r²SCAN.", "The relaxed crystal is itself among the listed phases, one built by analogy with a form of Ni₃Ge."]}, "run_times": {"relaxation_and_ground_state": ["The learned potential PET-OMat, first guess at the structure, which DFT may not use (4 atoms): 6 s on 4 vCPUs (AMD EPYC).", "r²SCAN single point, 9 runs: from 6 s (4 atoms, 11×11×11 k-mesh, light settings) to 35 s (8 atoms, 512 k-points, spin-polarised, light settings) on 4 vCPUs (Intel Xeon), summing to 2.3 min.", "r²SCAN single point, 3 runs (spin-polarised): from 8 s (16 atoms, 256 k-points, light settings) to 42 s (16 atoms, 1,372 k-points) on 16 vCPUs (Intel Xeon), summing to 86 s.", "r²SCAN relaxation (4 atoms, 864 k-points, spin-polarised, 5 steps): 14 s on 4 vCPUs (Intel Xeon).", "r²SCAN relaxation, 5 runs (spin-polarised): from 7 s (4 atoms, 4,394 k-points, 5 steps) to 22 s (16 atoms, 242 k-points, 9 steps) on 16 vCPUs, summing to 62 s.", "r²SCAN single point with band energies (4 atoms, 5,488 k-points, bands at 176 k-points, spin-polarised): 27 s on 4 vCPUs (Intel Xeon).", "Together these used 52 vCPU-minutes."]}}